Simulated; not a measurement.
{"material": "amorphous TiO₂", "defect": "Cd in place of Ti", "method": "These results are calculated by density functional theory, in the hybrid HSE06 unless a key names another functional. The film is modelled by 6 periodic cells, with no surface, which were chosen from 8 for a low energy and a wide gap. First the learned potential PET-MAD-S 1.6 quenched them from the melt at about 50 K/ps, with springs to keep hot anions from pairing. r²SCAN then aged each by keeping whichever of over 100 local disturbances lowered it, and r²SCAN+rVV10 relaxed it to zero stress. Plain r²SCAN then relaxed its atoms once more. Each site is a random Ti atom of a cell. The film only relaxes about the defect, and isn't melted or annealed with it, so an impurity that was there during growth may be bonded otherwise. Our plane-wave PAW DFT code relaxed each charge at fixed volume and spin, first in r²SCAN (500 eV) from distorted starts and from the neighbouring charges' structures, and then in HSE06 (450 eV) from the best of those, at Γ. Spin–orbit coupling and zero-point motion are left out. Charged cells have Kumagai and Oba's correction, and vertical levels that of Gake et al., both in our own code, with the film's dielectric constants from perturbation theory in r²SCAN, at Γ in one to three of its cells.", "known_error": "In our tests, mostly on vacancies, H and main-group guests in oxides and nitrides, a site's thermodynamic level in HSE06 moved by 0.05 eV in VASP at the same structures (root mean square), by 0.2 in a cell four times as large, and by 0.2 with 60% more starts, which moved a mean of six sites by 0.1. Most hardly moved, and a few by 1 eV or more. Those starts moved HSE06's vertical levels by 0.4 eV, and formation energies in both HSE06 and r²SCAN by 0.2, apart from two sites in Si₃N₄. Where we compared them, HSE06's gaps of such cells lay from about 1.5 eV under measured ones (SiO₂ and AlN) to about 1 over (Nb₂O₅), so whether a level near an edge is in a real film's gap isn't settled.", "check_against_measurements": "In HSE06, eleven vertical levels in amorphous oxides were 0.9 eV from measured absorption, photoemission and detrapping energies (root mean square), which misses our bar of 0.6, though an absorption also has the attraction that these leave out. The error in a change was 1.2 eV, against 2.1 for predicting none. HSE06's thermodynamic levels in two silicate glasses failed against redox potentials in melts: under 80% of pairs were in order, and changes were worse than predicting none. A melt compensates each charge and these cells don't, and the errors follow the defect's charge, by about 1 eV for each unit.", "definitions": "A level is the Fermi level at which two relaxed charges are equal in energy, whatever barrier lies between them. A vertical level keeps the atoms of its first charge, and has no attraction between electron and hole. Each method's edges are its own highest filled and lowest empty levels of the same cell with nothing added. They can be tail states, and they and the film's own traps can lie on the miscoordinated atoms that a fast quench leaves. U is the level at which a charge gains an electron less that at which it loses one. It is given only at sites where every carrier is on or beside the defect, and the spin on the Cd changes in both steps with no bond between anions made or broken, so its mean needn't be the difference of the mean levels. A carrier counts as spread if under about half of it lies in a sphere of 15 atoms' volume. So small a cell can't hold a shallow, hydrogen-like state. A state with no unpaired electron is spin-restricted. Each method has its own state of each charge, which is the lowest that it found, except that one with a spread carrier has to be 0.7 eV lower to count, and one with a carrier trapped elsewhere 0.5 eV. Charges that weren't tried can be lower, as the film itself can trap further carriers. A bond is any contact within 0.45 Å of the covalent radii's sum that no third atom bridges at over 80°. Formation energies have the Fermi level at the method's own valence edge, and exchange atoms with hcp Cd and ω-Ti. They leave out what the glass itself gained, where undoing the defect shows a gain. If the Cd held all the change, its formal valence would be the charge plus 4. An atom's spin or share is that in its Voronoi cell.", "charges_tried": ["0", "−1", "−2"], "site": "3 of 6", "place_angstrom": [9.43, 6.11, 5.74], "bonds_of_the_Ti_that_was_there_in_r2scan": "O at 1.83, O at 1.90, O at 1.91, O at 1.99, O at 2.01, O at 2.17 Å", "the_host_cells_atoms_by_number_of_bonds_in_r2scan": {"O": {"2": 15, "3": 51, "4": 6}, "Ti": {"5": 11, "6": 23, "7": 2}}, "structure_before_relaxing_made_from_the_r2scan_host": {"lattice_angstrom": [[10.487, 0.106, 0.014], [0.114, 10.981, 0.241], [0.017, 0.239, 10.713]], "positions_angstrom": {"O1": [6.76, 10.45, 10.22], "O2": [5.53, 4.83, 2.28], "O3": [4.77, 5.55, 10.15], "O4": [4.25, 8.07, 8.54], "O5": [6.57, 1.28, 1.33], "O6": [2.35, 3.66, 6.35], "O7": [2.44, 10.53, 4.53], "O8": [7.01, 5.62, 9.1], "O9": [0.89, 9.74, 0.11], "O10": [2.96, 9.18, 2.09], "O11": [5.14, 6.14, 7.32], "O12": [2.54, 11.28, 7.85], "O13": [1.26, 11.02, 2.43], "O14": [10.51, 5.24, 1.99], "O15": [5.25, 8.4, 5.93], "O16": [8.03, 5.24, 6.68], "O17": [10.33, 3.77, 10.89], "O18": [1.51, 1.32, -0.18], "O19": [10.34, 4.93, 7.31], "O20": [3.52, 6.74, 1.22], "O21": [10.3, 7.32, 6.8], "O22": [0.78, 2.41, 7.95], "O23": [7.03, 9.34, 4.1], "O24": [3.74, 6.77, 4.85], "O25": [6.07, 3.58, 7.82], "O26": [4.7, 3.18, 0.64], "O27": [0.74, 2.7, 3.22], "O28": [9.84, 6.08, 9.46], "O29": [2.83, 9.12, 6.83], "O30": [0.33, 7.08, 0.6], "O31": [8.21, 10.33, 1.95], "O32": [8.21, 3.77, 2.57], "O33": [4.35, 1.87, 6.59], "O34": [9.52, 1.55, 1.7], "O35": [2.28, 6.34, 6.64], "O36": [9.49, 0.78, 10.05], "O37": [1.32, 7.17, 3.48], "O38": [3.7, 0.89, 0.93], "O39": [1.83, 5.41, 9.43], "O40": [3.73, 10.24, 10.18], "O41": [3.15, 4.97, 3.31], "O42": [10.23, 10.97, 6.58], "O43": [1.46, 1.49, 5.5], "O44": [0.58, 9.13, 5.17], "O45": [6.75, 1.93, 5.93], "O46": [3.51, 2.12, 3.72], "O47": [2.32, 4.02, 0.86], "O48": [6.95, 8.31, 8.52], "O49": [8.75, 9.08, 10.48], "O50": [0.47, 4.95, 4.96], "O51": [6.54, 6.06, 4.81], "O52": [5.69, 9.83, 1.75], "O53": [7.14, 3.56, 0.11], "O54": [5.52, 7.39, 3.0], "O55": [8.14, 7.61, 2.1], "O56": [1.34, 7.93, 8.83], "O57": [5.59, 1.83, 9.49], "O58": [9.43, 2.62, 5.8], "O59": [5.1, 4.12, 5.14], "O60": [5.49, 11.17, 4.68], "O61": [5.88, 7.73, 0.26], "O62": [5.42, 10.62, 7.65], "O63": [3.34, 3.02, 9.01], "O64": [6.24, 2.22, 3.41], "O65": [7.73, 0.83, 7.91], "O66": [9.6, 9.26, 8.29], "O67": [8.37, 7.79, 5.57], "O68": [8.86, 3.25, 8.81], "O69": [8.22, 0.63, 4.18], "O70": [10.38, 9.05, 2.5], "O71": [9.11, 6.4, 3.88], "O72": [7.87, 10.01, 6.6], "Ti73": [10.1, 7.09, 2.41], "Ti74": [6.88, 0.27, 3.06], "Ti75": [0.61, 5.41, 10.81], "Ti76": [2.98, 2.71, 10.76], "Ti77": [8.49, 1.1, 5.98], "Ti78": [5.48, 0.38, 0.22], "Ti79": [4.95, 5.67, 3.89], "Ti80": [7.42, 7.51, 3.91], "Ti81": [3.8, 7.49, 6.71], "Ti82": [4.58, 8.16, 1.65], "Ti83": [1.9, 1.37, 3.67], "Ti84": [1.07, 6.27, 8.04], "Ti85": [3.83, 9.94, 8.34], "Ti86": [7.85, 9.9, 8.75], "Ti87": [0.51, 3.39, 6.18], "Ti88": [2.47, 10.56, 0.81], "Ti89": [1.44, 9.22, 3.44], "Ti90": [6.04, 1.59, 7.64], "Ti91": [1.59, 10.61, 6.23], "Ti92": [5.01, 2.14, 4.78], "Ti93": [0.11, 8.61, 9.93], "Ti94": [6.15, 4.94, 6.49], "Ti95": [5.8, 7.1, 9.22], "Ti96": [2.7, 2.28, 7.46], "Ti97": [3.92, 4.97, 1.14], "Ti98": [9.79, -0.08, 1.13], "Ti99": [6.17, 9.84, 5.77], "Ti100": [9.58, 9.05, 6.4], "Ti101": [9.91, 3.35, 2.09], "Ti102": [5.78, 3.96, 9.72], "Ti103": [6.61, 3.27, 1.87], "Ti104": [2.11, 5.84, 4.5], "Ti105": [8.69, 4.97, 8.52], "Ti106": [7.34, 8.94, 0.95], "Ti107": [10.29, 2.3, 9.58], "Cd108": [9.43, 6.11, 5.74]}}, "gap_in_hse06_ev": 4.27, "gap_in_r2scan_ev": 3.01, "levels": [{"charges": "0/−1", "above_valence_edge_in_hse06_ev": 2.52, "below_conduction_edge_in_hse06_ev": 1.75, "above_valence_edge_in_r2scan_ev": 1.59, "notes_on_hse06": ["Here a carrier lies mainly on the film's atoms beyond the defect's first neighbours at charge −1, in a trap that the film has anyway or that the defect made."]}, {"charges": "−1/−2", "above_valence_edge_in_hse06_ev": 1.57, "below_conduction_edge_in_hse06_ev": 2.7, "above_valence_edge_in_r2scan_ev": 0.94, "notes_on_hse06": ["Here a carrier lies mainly on the film's atoms beyond the defect's first neighbours at charge −1, in a trap that the film has anyway or that the defect made."]}, {"charges": "0/−2", "above_valence_edge_in_hse06_ev": 2.05, "below_conduction_edge_in_hse06_ev": 2.22, "above_valence_edge_in_r2scan_ev": 1.26}], "states_in_hse06": [{"charge": "0", "unpaired_electrons": 0, "carriers": "on or beside the defect", "lowest_of_the_charges_tried_at_fermi_levels": "below 2.05 eV", "formation_energy_in_r2scan_ev": 7.51, "bonds_of_the_added_Cd": "O at 2.16, O at 2.20, O at 2.29, O at 2.35, O at 2.49, O at 2.51 Å", "new_bonds_between_anions": ["O67–O71 at 1.41 Å"], "unpaired_electrons_tried_in_either_method": [0, 2], "starts": {"HSE06": 2, "r²SCAN": 18}, "largest_force_ev_per_angstrom": 0.015, "relaxed_positions_of_atoms_that_moved_over_0.15_angstrom": {"O6": [2.42, 3.62, 6.53], "O8": [6.95, 5.49, 9.01], "O14": [10.34, 5.34, 2.02], "O16": [7.87, 5.0, 6.66], "O21": [9.93, 7.37, 6.99], "O23": [6.83, 9.34, 4.07], "O24": [3.78, 6.6, 4.97], "O25": [5.92, 3.49, 7.93], "O27": [0.91, 2.7, 2.91], "O32": [8.27, 3.79, 2.73], "O34": [9.42, 1.55, 1.85], "O35": [2.07, 6.48, 6.53], "O39": [1.68, 5.5, 9.34], "O41": [3.23, 5.08, 3.2], "O44": [0.71, 9.08, 5.21], "O50": [0.73, 4.67, 4.82], "O51": [6.68, 6.1, 4.65], "O65": [7.76, 0.69, 7.8], "O66": [9.63, 9.48, 8.31], "O67": [8.77, 8.0, 4.78], "O71": [9.25, 6.82, 4.16], "O72": [7.85, 9.64, 6.57], "Ti75": [0.55, 5.5, 10.69], "Ti80": [7.27, 7.58, 3.69], "Ti84": [0.85, 6.37, 7.88], "Ti94": [6.08, 4.84, 6.72], "Cd108": [8.72, 4.65, 4.7]}}, {"charge": "−1", "unpaired_electrons": 1, "carriers": "some trapped elsewhere in the film", "formation_energy_in_r2scan_ev": 9.1, "correction_included_in_hse06_ev": -0.03, "bonds_of_the_added_Cd": "O at 2.16, O at 2.16, O at 2.21, O at 2.30 Å", "atoms_with_most_spin": [{"atom": "O67", "spin": 0.74, "from_the_added_atom_angstrom": 3.8, "bonds": "Ti at 1.86, Ti at 1.94 Å"}, {"atom": "O71", "spin": 0.17, "from_the_added_atom_angstrom": 2.2, "bonds": "Ti at 1.84, Ti at 2.00, Cd at 2.16 Å"}], "other_minima": [{"uncorrected_energy_over_this_in_hse06_ev": 1.2, "unpaired_electrons": 1}], "unpaired_electrons_tried_in_either_method": [1], "starts": {"HSE06": 3, "r²SCAN": 14}, "largest_force_ev_per_angstrom": 0.017, "relaxed_positions_of_atoms_that_moved_over_0.15_angstrom": {"O6": [2.43, 3.63, 6.54], "O8": [6.96, 5.52, 8.97], "O16": [7.89, 4.95, 6.63], "O21": [9.92, 7.39, 6.94], "O23": [6.81, 9.34, 4.09], "O24": [3.79, 6.62, 4.98], "O25": [5.93, 3.52, 7.91], "O27": [0.95, 2.67, 2.87], "O35": [2.07, 6.49, 6.53], "O39": [1.68, 5.52, 9.32], "O41": [3.26, 5.09, 3.21], "O44": [0.74, 9.1, 5.22], "O50": [0.78, 4.62, 4.81], "O51": [6.63, 6.18, 4.78], "O56": [1.21, 7.99, 8.77], "O66": [9.6, 9.47, 8.34], "O67": [8.71, 8.38, 4.81], "O72": [7.83, 9.81, 6.62], "Ti75": [0.54, 5.52, 10.67], "Ti84": [0.83, 6.38, 7.88], "Ti94": [6.09, 4.89, 6.69], "Ti96": [2.76, 2.25, 7.6], "Ti101": [10.01, 3.33, 1.96], "Ti105": [8.69, 4.92, 8.35], "Cd108": [8.73, 4.54, 4.68]}}, {"charge": "−2", "unpaired_electrons": 0, "lowest_of_the_charges_tried_at_fermi_levels": "above 2.05 eV", "formation_energy_in_r2scan_ev": 10.04, "correction_included_in_hse06_ev": -0.08, "bonds_of_the_added_Cd": "O at 2.14, O at 2.15, O at 2.19, O at 2.27 Å", "other_minima": [{"uncorrected_energy_over_this_in_hse06_ev": 0.21, "unpaired_electrons": 0}], "unpaired_electrons_tried_in_either_method": [0, 2], "starts": {"HSE06": 3, "r²SCAN": 9}, "largest_force_ev_per_angstrom": 0.023, "relaxed_positions_of_atoms_that_moved_over_0.15_angstrom": {"O6": [2.43, 3.64, 6.54], "O8": [6.95, 5.52, 8.9], "O11": [5.0, 6.19, 7.42], "O15": [5.11, 8.47, 6.0], "O16": [7.9, 4.94, 6.59], "O20": [3.46, 6.74, 1.03], "O21": [9.89, 7.37, 6.99], "O23": [6.75, 9.38, 4.05], "O24": [3.8, 6.61, 5.01], "O25": [5.91, 3.52, 7.89], "O27": [0.96, 2.67, 2.86], "O28": [9.68, 6.03, 9.41], "O35": [2.04, 6.52, 6.5], "O39": [1.67, 5.52, 9.29], "O41": [3.28, 5.12, 3.19], "O44": [0.78, 9.09, 5.23], "O50": [0.81, 4.61, 4.79], "O51": [6.63, 6.28, 4.8], "O54": [5.32, 7.37, 2.93], "O56": [1.2, 7.99, 8.78], "O59": [5.27, 4.18, 5.2], "O66": [9.59, 9.49, 8.35], "O67": [8.81, 8.41, 4.85], "O71": [9.11, 6.32, 3.72], "O72": [7.79, 9.87, 6.63], "Ti75": [0.54, 5.52, 10.64], "Ti79": [5.06, 5.76, 3.94], "Ti80": [7.58, 7.61, 3.87], "Ti84": [0.79, 6.41, 7.85], "Ti94": [6.1, 4.92, 6.71], "Ti96": [2.76, 2.27, 7.6], "Ti101": [10.02, 3.32, 1.93], "Ti105": [8.7, 4.91, 8.32], "Cd108": [8.67, 4.45, 4.64]}}]}